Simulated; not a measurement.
{"material": "amorphous Zn₆₄Mg₃₀Sn₆ oxide", "family": "amorphous oxide semiconductors", "design": {"base": "Zn", "second": "Mg", "second_percent": 30, "third": "Sn", "third_percent": 6, "fourth": null, "fourth_percent": 0}, "nominal_atomic_percent": {"Mg": 14.56, "O": 51.46, "Sn": 2.91, "Zn": 31.07}, "method": "One cell of this glass, which learned potentials quenched from the melt and DFT then relaxed. One cell's values scatter about the glass's. Springs kept the hot anions from pairing. So fast a quench leaves more disorder than a real glass has, and the composition may really crystallise or unmix. VASP then calculated the cells in r²SCAN+rVV10 at one k-point, without spin. A cell counts as relaxed if no force is over 0.15 eV/Å. A learned potential proposes how the ions follow a strain or a field, and directions in which it slides are pinned. That can leave one cell's modulus a fifth too high. The moduli are Voigt's averages, an upper bound. Neighbours are counted within 1.32 times the cation's usual distance to its three nearest anions, and their means are over the cations. The mean bond length averages each kind of bond's median. The formation energy is from the elements' crystals and molecules, whose runs had their own cutoff and k-meshes, with no correction. The electrons' responses are plain r²SCAN's. ε∞ is from our DFT code, by perturbation theory on a 3×3×3 mesh, with the cells as VASP had relaxed them. The ions' part of κ is VASP's, with Born charges from a finite field at one k-point. The spectrum is VASP's, of independent electrons on a 3×3×3 mesh, with the empty bands raised by HSE06's shift. Tauc's line is fitted where α is 30,000 to 200,000 per cm, and no gap is given where it ends well below the cells' lowest transitions. The index is at 633 nm, from our DFT code's ε∞, with that spectrum's dispersion.", "check_against_measurements": {"summary": "Against measurements on dense films and bulk glasses of oxides and oxynitrides, this method's mean error, and its root-mean-square error in a change, were: density 1% low and 5% (45 cases); Young's modulus 18% low and 21% (29 cases); index 1% high and 3% (34 cases); dielectric constant κ 3% low and 37% (76 cases); Tauc gap 13% low and 23% (31 cases, and 1 with no value). Over amorphous materials of all sorts, they were 1% high and 2% for 50 bond lengths, and 1% high and 13% for 53 coordination numbers. No formation energy or thermal conductivity was compared. Those cases had ε∞ from VASP's finite field at one k-point, so the index and κ with our DFT code's ε∞ haven't been compared with measurements.", "properties": {"density": {"bar": "met", "least_change_taken_as_resolved": "12%"}, "Young's modulus": {"bar": "missed, with an error in a change of 21% (23% among films), against a bar of 11% and 64% for predicting no change", "least_change_taken_as_resolved": "26%"}, "refractive index": {"bar": "missed, with an error in a change of 4.1% among films, against a bar of 3.5% and 19% for predicting no change", "least_change_taken_as_resolved": "7%"}, "dielectric constant κ": {"bar": "missed, with an error in a change of 37% (45% among films), against a bar of 15% and 90% for predicting no change", "least_change_taken_as_resolved": "57%"}, "mean bond length": {"bar": "missed, with an error in a change of 2.7% among films, against a bar of 2% and 22% for predicting no change", "least_change_taken_as_resolved": "4%"}, "mean coordination number": {"bar": "missed, with an error in a change of 13% (15% among films), against a bar of 10% and 69% for predicting no change", "least_change_taken_as_resolved": "17%"}}}, "atoms_in_the_cell": {"Mg": 14, "O": 51, "Sn": 3, "Zn": 31}, "density_g_per_cm3": 4.965, "youngs_modulus_gpa": 107.163, "mean_coordination": 4.438, "mean_bond_length_angstrom": 2.014, "formation_energy_ev_per_atom": -1.919, "static_dielectric_constant": 12.507, "refractive_index": 2.018, "bulk_modulus_gpa": 96.808, "shear_modulus_gpa": 40.731, "electronic_dielectric_constant": 3.867, "hse06_gap_between_levels_at_gamma_ev": 2.619, "failures": [], "structure_from_the_learned_potential": {"cubic_cell_side_angstrom": 10.585, "positions_angstrom": {"Mg": [[8.81, 2.16, 0.937], [9.023, 4.985, 6.382], [3.45, 4.76, 5.778], [8.158, 10.339, 9.875], [5.288, 8.931, 8.29], [3.953, 3.646, 10.082], [9.561, 5.02, 9.086], [9.449, 4.65, 3.518], [10.417, 7.519, 9.522], [0.34, 10.019, 1.154], [9.131, 2.481, 8.487], [5.09, 9.259, 0.516], [1.767, 4.757, 8.341], [3.663, 4.348, 2.453]], "O": [[2.083, 5.91, 6.754], [7.92, 4.012, 7.981], [0.322, 5.668, 2.232], [10.312, 5.604, 5.003], [7.265, 2.745, 2.093], [0.734, 10.355, 3.039], [6.283, 9.896, 9.658], [5.762, 4.541, 0.168], [2.516, 3.516, 0.996], [9.603, 6.503, 7.754], [7.679, 6.592, 5.732], [0.889, 1.749, 4.963], [10.138, 3.035, 2.355], [8.546, 0.657, 4.044], [3.457, 2.644, 5.875], [5.357, 2.605, 8.277], [9.044, 9.028, 8.722], [1.653, 0.431, 0.042], [8.851, 6.311, 10.426], [5.736, 7.434, 0.885], [3.856, 8.37, 9.684], [10.108, 3.073, 10.219], [9.926, 8.663, 6.027], [3.886, 2.122, 2.97], [3.317, 6.251, 1.686], [0.787, 5.479, 9.881], [6.295, 10.486, 1.901], [3.769, 10.515, 8.07], [2.43, 2.858, 8.724], [10.452, 1.1, 7.927], [7.74, 1.813, 9.738], [8.08, 5.798, 2.676], [6.338, 1.694, 5.464], [1.59, 7.856, 3.747], [1.243, 8.539, 8.382], [6.793, 9.325, 6.587], [4.539, 1.817, 0.207], [2.59, 4.53, 4.058], [8.931, 8.441, 2.958], [9.17, 0.217, 0.911], [5.327, 4.797, 6.296], [0.38, 8.146, 0.738], [6.635, 7.203, 8.471], [3.733, 5.386, 8.981], [4.023, 10.133, 4.716], [5.385, 4.987, 3.227], [5.812, 8.016, 3.855], [8.083, 3.907, 4.971], [10.483, 3.904, 7.573], [3.57, 9.753, 1.838], [4.411, 7.69, 6.977]], "Sn": [[3.67, 1.787, 7.611], [8.154, 7.883, 7.245], [0.678, 4.218, 0.917]], "Zn": [[5.84, 1.122, 9.553], [6.513, 5.194, 4.785], [5.236, 6.025, 7.773], [6.495, 3.256, 6.685], [2.476, 9.62, 3.542], [5.104, 9.702, 3.116], [2.291, 2.634, 4.133], [6.773, 4.677, 1.828], [3.072, 1.074, 1.297], [0.95, 1.775, 9.481], [7.551, 2.382, 3.97], [1.34, 5.948, 4.037], [2.473, 9.679, 9.465], [1.74, 7.31, 1.743], [4.995, 6.814, 2.577], [9.419, 6.976, 1.613], [0.411, 2.515, 6.506], [7.062, 6.805, 10.331], [4.069, 6.587, 10.484], [7.49, 0.051, 5.489], [7.698, 7.329, 3.914], [5.068, 8.619, 5.532], [10.535, 9.789, 7.563], [5.655, 1.771, 1.78], [8.114, 10.104, 2.404], [4.602, 1.417, 4.674], [2.747, 7.453, 7.827], [0.395, 6.885, 6.348], [10.335, 1.379, 3.475], [6.79, 3.667, 9.485], [10.453, 8.866, 4.119]]}}, "structure_relaxed_by_dft": {"cubic_cell_side_angstrom": 10.578, "positions_angstrom": {"Mg": [[8.809, 2.17, 0.929], [9.015, 4.98, 6.386], [3.447, 4.759, 5.772], [8.155, 10.324, 9.873], [5.291, 8.915, 8.284], [3.941, 3.656, 10.065], [9.551, 5.003, 9.086], [9.445, 4.656, 3.519], [10.41, 7.496, 9.517], [0.343, 10.013, 1.148], [9.127, 2.476, 8.471], [5.095, 9.242, 0.515], [1.76, 4.759, 8.33], [3.653, 4.338, 2.451]], "O": [[2.081, 5.904, 6.744], [7.916, 4.004, 7.971], [0.315, 5.671, 2.24], [10.298, 5.603, 5.005], [7.271, 2.756, 2.081], [0.744, 10.348, 3.024], [6.28, 9.88, 9.652], [5.774, 4.578, 0.142], [2.507, 3.511, 0.989], [9.589, 6.487, 7.76], [7.668, 6.587, 5.734], [0.887, 1.731, 4.96], [10.125, 3.042, 2.353], [8.546, 0.653, 4.047], [3.454, 2.65, 5.868], [5.358, 2.59, 8.257], [9.039, 9.011, 8.727], [1.652, 0.434, 0.047], [8.842, 6.267, 10.439], [5.734, 7.428, 0.902], [3.863, 8.36, 9.675], [10.09, 3.09, 10.207], [9.921, 8.655, 6.028], [3.878, 2.135, 2.954], [3.306, 6.238, 1.686], [0.789, 5.488, 9.869], [6.296, 10.49, 1.887], [3.754, 10.506, 8.072], [2.43, 2.866, 8.712], [10.448, 1.098, 7.923], [7.738, 1.806, 9.724], [8.068, 5.799, 2.695], [6.335, 1.686, 5.445], [1.593, 7.857, 3.75], [1.243, 8.519, 8.388], [6.788, 9.324, 6.597], [4.54, 1.846, 0.194], [2.585, 4.527, 4.054], [8.928, 8.439, 2.958], [9.175, 0.229, 0.907], [5.32, 4.787, 6.288], [0.371, 8.143, 0.732], [6.623, 7.192, 8.478], [3.721, 5.383, 8.973], [4.028, 10.133, 4.707], [5.373, 4.971, 3.221], [5.807, 8.013, 3.858], [8.079, 3.903, 4.976], [10.478, 3.898, 7.57], [3.581, 9.755, 1.821], [4.407, 7.682, 6.975]], "Sn": [[3.659, 1.782, 7.598], [8.141, 7.87, 7.254], [0.674, 4.234, 0.915]], "Zn": [[5.83, 1.11, 9.532], [6.503, 5.198, 4.778], [5.234, 6.014, 7.765], [6.5, 3.25, 6.667], [2.489, 9.617, 3.53], [5.113, 9.7, 3.109], [2.277, 2.635, 4.131], [6.767, 4.687, 1.822], [3.071, 1.093, 1.289], [0.951, 1.787, 9.485], [7.556, 2.382, 3.959], [1.342, 5.951, 4.045], [2.469, 9.663, 9.477], [1.731, 7.304, 1.742], [4.979, 6.809, 2.591], [9.403, 6.978, 1.617], [0.429, 2.503, 6.511], [7.035, 6.727, 10.333], [4.076, 6.58, 10.482], [7.491, 0.057, 5.499], [7.699, 7.338, 3.926], [5.058, 8.613, 5.532], [10.529, 9.777, 7.565], [5.664, 1.783, 1.76], [8.113, 10.1, 2.399], [4.6, 1.431, 4.653], [2.749, 7.442, 7.837], [0.39, 6.884, 6.352], [10.333, 1.379, 3.459], [6.778, 3.632, 9.474], [10.447, 8.873, 4.126]]}}, "run_times": ["r²SCAN response to a field in our DFT code, 4 runs (99 to 103 atoms): 25 to 33 s each on one H100."]}